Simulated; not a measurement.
{"formula": "ScMgCo4B4", "space_group": "P4/mmm", "property": "orbital make-up of the electronic states", "method": {"name": "r²SCAN, with Löwdin's projections of the states", "program": "our DFT code", "known_error": "In our tests on 61 crystals, our DFT code and VASP agreed within 0.05 eV on a centre and 1 point on a share nine times in ten, but another choice of orbitals often changes a share by 10 to 60% of itself, and typically moves a centre by 0.1 eV, or by 0.3 for an early metal's d and 0.7 for a metal's p."}, "notes": ["Our DFT code projects the states on free atoms' orbitals, made orthogonal by Löwdin's method, and our own script averages over energy, so counts and shares are approximate.", "A shell's centre is the mean energy of the middle 80% of its filled states, over all its element's atoms, and its marks are the means around their 10% and 90% points. Its count includes its share of the bonds, so a formally empty shell has one too.", "Energies are from the Fermi level, and states are counted down to −12 eV, or −17 for Sc 3d and B 2p. A shell may have gaps between its marks, so its centre is a mean and needn't be a level. Weight in a distant band can pull a mark far out, and the centre too.", "Densities of states are of both spins, and are converged to about 5%, except beside narrow peaks and in dips. Those at the Fermi level are averaged over about 0.1 eV, so beside a steep edge they take in its tail.", "The rest of the states lies in shells that aren't named, such as most elements' outer s, or in no orbital, as between the atoms. Most metals' empty p shells aren't projected on, so their neighbours' counts and shares take in part of that weight.", "The d shell of Sc is wide enough to take in part of the neighbours' states, so its weight in the filled states and at the Fermi level can be too high.", "The remaining notes are on the crystal's structure and ground state.", "r²SCAN puts the magnetic metals Cr, Fe and Co too low in energy beside many of their compounds, so one that has been made can seem unstable, most of all where that element is among its competing phases."], "values": {"filled_shells": {"Sc 3d": {"electrons_per_atom": 1.8, "centre_eV": -3.21, "lower_mark_eV": -7.7, "upper_mark_eV": -0.7}, "Co 3d": {"electrons_per_atom": 7.9, "centre_eV": -2.29, "lower_mark_eV": -4.7, "upper_mark_eV": -0.8}, "B 2p": {"electrons_per_atom": 2.7, "centre_eV": -3.95, "lower_mark_eV": -7.0, "upper_mark_eV": -1.5}}, "states_at_the_fermi_level_per_eV_per_atom": 0.45, "mean_states_per_eV_per_atom_in_ranges_from_the_fermi_level": {"−1.5 to 0 eV": 0.84, "−0.3 to 0 eV": 0.3, "0 to 0.3 eV": 0.46, "0 to 1.5 eV": 0.47}, "shares_at_the_fermi_level_percent": {"Co 3d": 55, "B 2p": 18, "Sc 3d": 15, "the rest": 12}, "states_at_the_fermi_level_per_eV_per_atom_of_its_element": {"Sc 3d": 0.66, "Co 3d": 0.62, "B 2p": 0.21}}, "structure": {"cell": {"a": 3.456, "c": 8.264}, "sites": [["Sc", "1a", 0, 0, 0], ["Mg", "1d", 0.5, 0.5, 0.5], ["Co", "4i", 0, 0.5, 0.2539], ["B", "2g", 0, 0, 0.3806], ["B", "2h", 0.5, 0.5, 0.1251]], "relaxed_in": "r²SCAN", "starting_structure": "a calculated one, made by putting other elements into a structure from the Materials Project or the Crystallography Open Database and relaxing it with the learned potential PET-OMat"}, "ground_state": {"method": "r²SCAN", "program": "our DFT code", "energy_above_hull_meV_per_atom": 21, "magnetic_order": "none"}, "notes_on_the_results": {"notes": ["Within 1.5 eV of the Fermi level the density of states, per eV and atom and averaged over about 0.1 eV, is highest (1.42) at −1.20 eV. Within 1.5 eV of the Fermi level it is lowest (0.24) at −0.25 eV."]}, "run_times": {"this_property": ["Our DFT code, r²SCAN single point with density of states (10 atoms, 500 k-points, 2,888-point k-mesh for the density of states): 11 s on 16 vCPUs (AMD EPYC)."]}}